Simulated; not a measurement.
{"formula": "Na2HPO4", "space_group": "P2_1/c", "property": "elastic stiffness", "method": {"name": "r²SCAN, from the stresses under strains of about 1% with the atoms relaxed, at 0 K", "program": "dft", "known_error": "In our tests of r²SCAN on semiconductors and insulators without moments, the bulk modulus was typically 6% from the measured one (167 crystals), and the shear modulus 4%, mostly too high (57)."}, "notes": ["The constants are the independent ones, in Voigt's notation, with x along a and y in the plane of a and b.", "The first three moduli are a polycrystal's, as Hill's means of Reuss's and Voigt's bounds, and they give the sound speeds and the Debye temperature. The hydrostatic bulk modulus is a single crystal's, in the limit of zero pressure. The minimum conductivity is Cahill's estimate of what vibrations alone would carry in the same solid fully disordered, at high temperature, and isn't the crystal's.", "An elastically stable crystal can still have unstable vibrations.", "The remaining notes are on the crystal's structure and ground state.", "The gap in r²SCAN is typically 20 to 30% too narrow, by our tests."], "structure": {"cell": {"a": 5.41, "b": 6.823, "c": 10.893, "beta": 116.13}, "sites": [["Na", "2a", 0, 0, 0], ["Na", "2c", 0, 0, 0.5], ["Na", "4e", 0.392, 0.2329, 0.3909], ["H", "4e", 0.044, 0.5053, 0.2643], ["P", "4e", 0.3377, 0.7485, 0.8091], ["O", "4e", 0.2114, 0.5772, 0.8547], ["O", "4e", 0.2174, 0.5537, 0.346], ["O", "4e", 0.2369, 0.7496, 0.655], ["O", "4e", 0.3534, 0.2432, 0.1055]], "relaxed_in": "r²SCAN", "starting_structure": "a calculated one from the Materials Project"}, "values": {"bulk_modulus_GPa": 49.4, "shear_modulus_GPa": 27.4, "young_modulus_GPa": 69.3, "poisson_ratio": 0.27, "elastically_stable": true, "elastic_constants_GPa": {"C11": 63.7, "C12": 40.1, "C13": 27.8, "C22": 95.4, "C23": 34.0, "C33": 92.2, "C44": 32.1, "C55": 27.8, "C66": 31.8, "C15": -0.8, "C25": 3.9, "C35": 5.6, "C46": 5.2}, "density_g_per_cm3": 2.61, "hydrostatic_bulk_modulus_GPa": 48.3, "bulk_modulus_bounds_GPa": [48.3, 50.6], "shear_modulus_bounds_GPa": [26.4, 28.3], "universal_anisotropy_index": 0.41, "bulk_over_shear_modulus": 1.81, "young_moduli_along_x_y_z_GPa": [44.2, 66.4, 75.3], "linear_compressibilities_along_x_y_z_per_TPa": [10.5, 3.88, 6.35], "longitudinal_sound_speed_km_per_s": 5.73, "transverse_sound_speed_km_per_s": 3.24, "mean_sound_speed_km_per_s": 3.6, "debye_temperature_K": 478, "minimum_lattice_thermal_conductivity_W_per_m_K": 1.4}, "measured": ["Measured on Na2HPO4 (nahpolite, P21/m): density 2.58 g/cm³.", "Measured on Na2HPO4 (nahpoite, P21/m): density 2.58 g/cm³ (X-ray density from cell)."], "ground_state": {"method": "r²SCAN", "program": "dft", "energy_above_hull_meV_per_atom": 0, "magnetic_order": "none"}, "run_times": {"this_property": ["r²SCAN relaxation in a fixed cell for the elastic constants, 9 runs (32 atoms, 48 k-points): from 14 s (3 steps) to 29 s (7 steps) on 16 vCPUs (AMD EPYC), summing to 3.3 min."]}}